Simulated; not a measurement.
{"formula": "Ag3(AsO4)2", "space_group": "P-1", "property": "electric field gradients and quadrupole couplings", "method": {"name": "r²SCAN", "program": "dft", "known_error": "In our tests on 74 crystals, none a known magnet or with a U, 83 quadrupole couplings lay typically 10% from the measured ones, but small ones can be far off, and in four salts with nearly degenerate d orbitals Fe's Mössbauer splittings were mostly 1.6 to 3 times too large."}, "notes": ["The gradients are for atoms at rest. Vzz is the tensor's principal value of largest size. A coupling is the size of eQVzz/h, for the isotope's tabulated quadrupole moment Q (Stone, IAEA, INDC(NDS)-0833, 2021). A site's number counts its element's sites in the structure's order.", "The gradients are those of the magnetic state, whose order, uneven filling of the orbitals or slight distortion can give a site a gradient or an asymmetry that the structure's symmetry forbids. Where it makes a site's atoms differ, the largest is given. An NQR line leaves out the hyperfine field of that order, which would split it.", "The remaining notes are on the crystal's structure and ground state.", "Without a U, r²SCAN can turn an insulating oxide or halide with moments into a metal.", "r²SCAN can give a metal moments that are too large, or that the real one lacks, and can choose the wrong order."], "caution": "Some of these results are doubtful; see the notes after them.", "structure": {"cell": {"a": 5.012, "b": 5.919, "c": 6.826, "alpha": 73.35, "beta": 83.82, "gamma": 69.9}, "sites": [["Ag", "1a", 0, 0, 0], ["Ag", "2i", 0.276, 0.2434, 0.3229], ["As", "2i", 0.3778, 0.3307, 0.7804], ["O", "2i", 0.2052, 0.6266, 0.6639], ["O", "2i", 0.2301, 0.22, 0.0155], ["O", "2i", 0.291, 0.6805, 0.1683], ["O", "2i", 0.3681, 0.1298, 0.6482]], "relaxed_in": "r²SCAN", "starting_structure": "a calculated one from the Open Quantum Materials Database"}, "values": {"sites": {"Ag1": {"Vzz_1e21_V_per_m2": -6.22, "asymmetry": 0.38}, "Ag2": {"Vzz_1e21_V_per_m2": 5.32, "asymmetry": 0.04}, "As": {"Vzz_1e21_V_per_m2": 6.79, "asymmetry": 0.99, "isotope": "75As", "quadrupole_coupling_size_MHz": 51.1, "highest_NQR_line_MHz": 29.4}, "O1": {"Vzz_1e21_V_per_m2": 12.5, "asymmetry": 0.62, "isotope": "17O", "quadrupole_coupling_size_MHz": 7.74, "highest_NQR_line_MHz": 2.18}, "O2": {"Vzz_1e21_V_per_m2": -14.8, "asymmetry": 0.35, "isotope": "17O", "quadrupole_coupling_size_MHz": 9.18, "highest_NQR_line_MHz": 2.69}, "O3": {"Vzz_1e21_V_per_m2": -12.8, "asymmetry": 0.89, "isotope": "17O", "quadrupole_coupling_size_MHz": 7.93, "highest_NQR_line_MHz": 2.13}, "O4": {"Vzz_1e21_V_per_m2": 11.6, "asymmetry": 0.79, "isotope": "17O", "quadrupole_coupling_size_MHz": 7.15, "highest_NQR_line_MHz": 1.96}}}, "ground_state": {"method": "r²SCAN", "program": "dft", "energy_above_hull_meV_per_atom": 40, "magnetic_order": "ferromagnetic"}, "notes_on_the_results": {"notes": ["By Löwdin's projections, As's p orbital along the axis of Vzz holds 0.68 electrons, and the two across it 0.67 each on average. These counts move charge from anions to cations, so they compare only between sites with like neighbours, and to about 0.03 electron. In our tests an imbalance of under 0.2 electron followed the gradient poorly.", "At Ag1, Ag2, O1, O2, O3 and O4, a coarser mesh of k-points may change the gradient by up to a quarter, or by 0.04 × 10²¹ V/m² where it is small.", "Where the asymmetry is near 1, Vzz's sign and axis say little."]}, "run_times": {"this_property": ["r²SCAN single point with electric field gradients, 2 runs (13 atoms, spin-polarised): 69 s (528 k-points) and 1.8 min (1,040 k-points) on 16 vCPUs (AMD EPYC).", "r²SCAN single point (13 atoms, 640 k-points, spin-polarised): 93 s on 16 vCPUs (AMD EPYC).", "Together these used 72 vCPU-minutes."]}}